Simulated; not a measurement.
{"material": "amorphous Si₂₂In₁₇Te₆₁", "nominal_atomic_percent": {"In": 17.0, "Si": 22.0, "Te": 61.0}, "how_its_cells_were_made": "A learned potential (a NEP) cooled 6 melts of about 100 atoms (starting temperature 1200 K) at 0.7 K/ps, under 0.3 GPa, and another, PET-MAD, annealed them. VASP, in r²SCAN+rVV10 without spin, then relaxed each glass's atoms and volume at 0 K. The melts were cooled under a load, which was chosen to bring six trial glasses near their measured densities. So fast a quench leaves more disorder than a real glass has, and the composition may really crystallise or unmix.", "cell": "Number 6 of 6. One cell's values scatter about the glass's.", "atoms_in_the_cell": {"In": 16, "Si": 22, "Te": 60}, "structure": {"method": "A learned potential's quench, last relaxed in r²SCAN+rVV10 by our DFT code.", "cubic_cell_side_angstrom": 15.059, "positions_angstrom": {"In": [[14.09, 3.69, 5.38], [9.33, 13.35, 4.53], [6.81, 6.61, 5.87], [3.88, 8.73, 4.53], [1.15, 10.01, 2.4], [13.17, 2.71, 0.44], [11.93, 5.88, 9.29], [14.18, 11.71, 14.72], [12.78, 13.94, 6.52], [5.64, 3.57, 9.08], [14.36, 5.14, 12.89], [11.56, 9.89, 2.82], [10.27, 4.74, 13.39], [0.03, 12.64, 10.96], [3.64, 1.38, 0.74], [1.97, 3.85, 10.84]], "Si": [[6.38, 4.32, 0.94], [5.49, 14.69, 9.05], [3.89, 7.17, 7.82], [3.94, 12.92, 11.81], [9.29, 6.29, 8.84], [11.59, 13.01, 9.8], [8.24, 5.38, 1.91], [7.97, 1.6, 2.27], [3.11, 10.96, 12.79], [4.76, 10.08, 1.02], [0.01, 6.77, 7.38], [15.02, 0.88, 2.77], [10.52, 11.89, 14.93], [1.0, 0.25, 5.63], [3.25, 0.15, 8.66], [5.94, 1.36, 3.41], [3.03, 4.84, 14.13], [3.6, 11.77, 14.92], [6.83, 14.79, 7.14], [11.44, 6.89, 5.91], [9.03, 14.91, 7.94], [11.45, 12.7, 12.1]], "Te": [[9.69, 6.63, 0.28], [11.0, 2.14, 13.95], [4.95, 13.73, 14.01], [6.87, 12.68, 5.86], [12.1, 6.59, 12.12], [3.08, 8.22, 1.36], [1.35, 9.84, 5.13], [14.55, 1.51, 7.18], [7.05, 2.1, 15.0], [7.28, 7.34, 3.19], [8.04, 4.64, 11.66], [3.95, 5.85, 5.65], [9.53, 12.44, 8.46], [11.63, 10.39, 13.12], [5.42, 10.81, 3.31], [1.77, 6.47, 12.66], [4.76, 9.13, 12.31], [12.24, 13.1, 1.28], [9.1, 10.54, 1.43], [4.33, 5.89, 9.96], [11.48, 4.43, 6.45], [12.94, 8.19, 7.58], [13.55, 13.97, 12.89], [12.83, 2.08, 3.26], [5.51, 12.34, 9.93], [6.65, 9.69, 14.39], [3.65, 2.74, 12.91], [1.73, 8.34, 8.43], [0.29, 0.92, 0.29], [11.16, 11.28, 5.19], [13.8, 9.22, 1.12], [2.16, 14.63, 10.98], [0.74, 10.28, 12.35], [9.53, 1.15, 10.06], [14.6, 2.62, 11.8], [5.95, 1.79, 5.93], [8.96, 14.4, 1.95], [14.67, 4.89, 9.0], [13.51, 11.61, 8.96], [8.12, 7.25, 10.84], [14.24, 5.33, 0.72], [5.25, 6.01, 14.55], [4.92, 3.74, 2.93], [9.29, 3.53, 3.28], [4.68, 14.41, 2.77], [12.21, 0.38, 9.62], [11.52, 7.07, 3.47], [1.79, 4.56, 1.33], [7.92, 4.46, 7.55], [10.26, 0.66, 5.9], [14.85, 13.73, 4.04], [0.34, 6.14, 4.97], [5.58, 8.95, 7.23], [2.52, 13.68, 6.81], [1.87, 2.01, 4.04], [6.35, 1.35, 10.69], [9.39, 8.04, 6.96], [1.58, 12.57, 1.13], [2.96, 2.62, 8.25], [9.36, 13.44, 13.27]]}}, "density": {"method": "The volume that VASP's r²SCAN+rVV10 gave after the learned potential's quench.", "known_error": "It was about 4% under the measured density in 32 chalcogenide glasses and films.", "g_per_cm3": 4.92}, "thermal_conductivity": {"method": "Calculated by the harmonic theory of Allen and Feldman, in r²SCAN+rVV10 without spin, by our plane-wave PAW DFT code. That relaxed the cell's atoms again at its volume, to 0.003 eV/Å, and found its force constants by perturbation theory, at 300 eV and Γ. They were interpolated to 4×4×4 wavevectors, with the long-ranged forces of the Born charges. A mode's diffusivity sums its couplings to the others by the heat flux, and we gave that sum's delta function a Gaussian's standard deviation of 0.34 meV, which is four spacings of the lower half of the modes. The modes have Bose–Einstein statistics, and the structure is frozen at every temperature. Anharmonicity, the long free paths of sound waves, any electrons' heat and a film's interfaces are left out.", "known_error": "It usually reads low, and it failed its check on changes. For about 35 chalcogenide glasses and films at room temperature, it gave a median of about 0.75 of the measured value, and 0.6 to 1.15 for eight in ten. Most bulk selenides read about 0.7, as did Ge₂Sb₂Te₅, the best-measured film, while one laboratory's films and two Te-rich glasses mostly read high. It followed the changes among bulk Ge–Ga–Se glasses, but among like tellurides it did worse than assuming none. Other temperatures are unchecked, and many such glasses soften or crystallise below 600 K.", "at_300_k_w_per_m_k": 0.117, "along_x_y_and_z_at_300_k_w_per_m_k": [0.132, 0.0807, 0.138], "by_temperature_w_per_m_k": {"100 K": 0.109, "150 K": 0.113, "200 K": 0.115, "250 K": 0.116, "300 K": 0.117, "400 K": 0.117, "500 K": 0.118, "600 K": 0.118}}, "dielectric_response": {"method": "Perturbation theory in r²SCAN+rVV10 by our DFT code, on one shifted k-point, with the ions' part from the harmonic modes at Γ. One soft mode can dominate that part in a cell.", "known_error": "These weren't checked against measurements, and defect levels in a quenched cell's gap can inflate them. In 99 chalcogenide cells the electronic constant was a median 6% above that of a method in VASP, and the static one 9%. In this cell, the program warned that the k-points may be too few for this response.", "electronic_dielectric_constant": 10.1, "static_dielectric_constant": 16.8, "mean_born_charges_e": {"In": 2.7, "Si": 1.58, "Te": -1.3}}, "run_times": ["r²SCAN+rVV10 relaxation, perturbation theory with a field and Allen–Feldman sums in our DFT code (98 atoms): 979 s on 16 vCPUs (AMD EPYC)."]}